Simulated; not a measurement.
{"formula": "Cu3Zn2Ga", "space_group": "Cmmm", "property": "electric field gradients and quadrupole couplings", "method": {"name": "r²SCAN", "program": "dft", "known_error": "In our tests on 74 crystals, 83 quadrupole couplings of various elements lay typically 10% from the measured ones, and within 25% four times in five, though small ones can be far off."}, "notes": ["The gradients are for atoms at rest. Vzz is the tensor's principal value of largest size. A coupling is the size of eQVzz/h, for the isotope's tabulated quadrupole moment Q (Stone, IAEA, INDC(NDS)-0833, 2021). A site's number counts its element's sites in the structure's order."], "caution": "Some of these results are doubtful; see the notes after them.", "structure": {"cell": {"a": 4.093, "b": 12.291, "c": 3.015}, "sites": [["Cu", "2a", 0, 0, 0], ["Cu", "4i", 0, 0.3339, 0], ["Zn", "4j", 0, 0.1686, 0.5], ["Ga", "2c", 0.5, 0, 0.5]], "relaxed_in": "r²SCAN", "starting_structure": "a calculated one from the Alexandria database"}, "values": {"sites": {"Cu1": {"Vzz_1e21_V_per_m2": -1.38, "asymmetry": 0.1, "Vzz_axis": "along b", "isotope": "63Cu", "quadrupole_coupling_size_MHz": 7.36, "highest_NQR_line_MHz": 3.69}, "Cu2": {"Vzz_1e21_V_per_m2": -0.83, "asymmetry": 0.57, "Vzz_axis": "along a", "isotope": "63Cu", "quadrupole_coupling_size_MHz": 4.44, "highest_NQR_line_MHz": 2.34}, "Zn": {"Vzz_1e21_V_per_m2": -0.53, "asymmetry": 0.15, "isotope": "67Zn", "quadrupole_coupling_size_MHz": 1.55, "highest_NQR_line_MHz": 0.464}, "Ga": {"Vzz_1e21_V_per_m2": 1.83, "asymmetry": 0.13, "isotope": "69Ga", "quadrupole_coupling_size_MHz": 7.58, "highest_NQR_line_MHz": 3.8}}}, "ground_state": {"method": "r²SCAN", "program": "dft", "energy_above_hull_meV_per_atom": 28, "magnetic_order": "none"}, "notes_on_the_results": {"notes": ["At Cu1, a coarser mesh of k-points changes the gradient by 5%.", "At Cu2, a coarser mesh of k-points changes the gradient by 11%.", "By Löwdin's projections, Cu1's d orbitals hold 9.76 electrons, and dxy + dx²−y² − (dxz + dyz)/2 − dz² is −0.04, with z along the axis of Vzz; Cu2's d orbitals hold 9.79 electrons, and dxy + dx²−y² − (dxz + dyz)/2 − dz² is −0.02, with z along the axis of Vzz. These counts move charge from anions to cations, so they compare only between sites with like neighbours, and to about 0.03 electron. A positive imbalance makes Vzz more positive, but uneven p orbitals, which aren't counted, often outweigh it.", "At Zn and Ga, a coarser mesh of k-points may change the gradient by up to a quarter, or by 0.04 × 10²¹ V/m² where it is small."]}, "run_times": {"this_property": ["r²SCAN single point with electric field gradients (6 atoms, 5,120 k-points): 15 s on 16 vCPUs (AMD EPYC).", "r²SCAN single point with electric field gradients (6 atoms, 2,496 k-points): 41 s on 4 vCPUs (AMD EPYC).", "r²SCAN single point (6 atoms, 1,056 k-points): 28 s on 4 vCPUs (AMD EPYC).", "Together these used 8.6 vCPU-minutes."]}}